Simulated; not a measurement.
{"material": "amorphous Si₇₀Al₁₆Zr₁₄ oxynitride with 38% N", "family": "silicate glasses and oxynitrides", "design": {"base": "Si", "second": "Zr", "second_percent": 14, "third": "Al", "third_percent": 16, "fourth": null, "fourth_percent": 0, "nitrogen": 38}, "nominal_atomic_percent": {"Al": 6.12, "N": 23.46, "O": 38.28, "Si": 26.78, "Zr": 5.36}, "method": "One cell of this glass, which learned potentials quenched from the melt and DFT then relaxed. One cell's values scatter about the glass's. Springs kept the hot anions from pairing. So fast a quench leaves more disorder than a real glass has, and the composition may really crystallise or unmix. VASP then calculated the cells in r²SCAN+rVV10 at one k-point, without spin. A cell counts as relaxed if no force is over 0.15 eV/Å. A learned potential proposes how the ions follow a strain or a field, and directions in which it slides are pinned. That can leave one cell's modulus a fifth too high. The moduli are Voigt's averages, an upper bound. Neighbours are counted within 1.32 times the cation's usual distance to its three nearest anions, and their means are over the cations. The mean bond length averages each kind of bond's median. The formation energy is from the elements' crystals and molecules, whose runs had their own cutoff and k-meshes, with no correction. The electrons' responses are plain r²SCAN's. The spectrum is of independent electrons on a finer mesh, with the empty bands raised by HSE06's shift. Tauc's line is fitted where α is 30,000 to 200,000 per cm, and no gap is given where it ends well below the cells' lowest transitions. The index is at 633 nm, from ε∞ in a finite field, with that spectrum's dispersion.", "check_against_measurements": {"summary": "Against measurements on dense films and bulk glasses of oxides and oxynitrides, this method's mean error, and its root-mean-square error in a change, were: density 1% low and 5% (45 cases); Young's modulus 18% low and 21% (29 cases); index 1% high and 3% (34 cases); dielectric constant κ 3% low and 37% (76 cases); Tauc gap 13% low and 23% (31 cases, and 1 with no value). Over amorphous materials of all sorts, they were 1% high and 2% for 50 bond lengths, and 1% high and 13% for 53 coordination numbers. No formation energy or thermal conductivity was compared.", "properties": {"density": {"bar": "met", "least_change_taken_as_resolved": "12%"}, "Young's modulus": {"bar": "missed, with an error in a change of 21% (23% among films), against a bar of 11% and 64% for predicting no change", "least_change_taken_as_resolved": "26%"}, "refractive index": {"bar": "missed, with an error in a change of 4.1% among films, against a bar of 3.5% and 19% for predicting no change", "least_change_taken_as_resolved": "7%"}, "dielectric constant κ": {"bar": "missed, with an error in a change of 37% (45% among films), against a bar of 15% and 90% for predicting no change", "least_change_taken_as_resolved": "45%"}, "Tauc gap": {"bar": "missed, with an error in a change of 23%, against a bar of 9% and 39% for predicting no change", "least_change_taken_as_resolved": "26%"}, "mean bond length": {"bar": "missed, with an error in a change of 2.7% among films, against a bar of 2% and 22% for predicting no change", "least_change_taken_as_resolved": "4%"}, "mean coordination number": {"bar": "missed, with an error in a change of 13% (15% among films), against a bar of 10% and 69% for predicting no change", "least_change_taken_as_resolved": "17%"}}}, "atoms_in_the_cell": {"Al": 6, "N": 24, "O": 39, "Si": 27, "Zr": 6}, "density_g_per_cm3": 3.182, "youngs_modulus_gpa": 109.041, "mean_coordination": 4.256, "mean_bond_length_angstrom": 1.792, "formation_energy_ev_per_atom": -2.261, "bulk_modulus_gpa": 94.222, "shear_modulus_gpa": 41.71, "failures": [], "structure_from_the_learned_potential": {"cubic_cell_side_angstrom": 10.844, "positions_angstrom": {"Al": [[1.72, 10.392, 8.813], [9.749, 1.557, 8.938], [0.686, 6.784, 7.713], [7.261, 2.937, 9.701], [2.421, 7.867, 5.095], [3.914, 6.998, 2.665]], "N": [[6.682, 7.935, 4.514], [7.995, 4.937, 8.428], [8.44, 1.333, 5.135], [6.773, 4.53, 10.653], [7.744, 6.954, 6.619], [6.537, 2.593, 8.034], [0.708, 5.568, 9.16], [8.805, 0.653, 2.298], [0.566, 7.866, 4.759], [2.315, 6.972, 6.751], [8.172, 1.358, 10.004], [10.513, 8.417, 7.518], [2.447, 3.021, 9.258], [9.095, 6.443, 4.317], [9.056, 9.213, 5.212], [6.871, 10.087, 0.717], [6.452, 10.006, 8.956], [4.922, 8.081, 7.63], [4.5, 6.142, 0.976], [5.207, 8.495, 2.39], [4.69, 8.557, 10.456], [8.723, 10.742, 7.525], [7.949, 4.16, 6.007], [2.128, 7.491, 0.446]], "O": [[5.91, 5.209, 4.521], [1.785, 10.149, 1.71], [2.386, 1.375, 4.901], [4.344, 1.058, 8.592], [7.329, 6.528, 2.119], [1.86, 4.365, 0.656], [10.825, 10.801, 8.957], [10.287, 3.261, 5.207], [0.052, 6.129, 2.368], [6.33, 10.741, 3.336], [2.531, 1.918, 1.154], [8.902, 9.428, 9.879], [5.514, 5.048, 7.129], [10.729, 8.44, 1.252], [6.888, 7.282, 9.653], [2.408, 0.188, 10.187], [10.717, 2.922, 9.54], [2.391, 7.946, 2.957], [2.958, 9.682, 5.366], [3.521, 6.535, 9.206], [9.428, 2.44, 7.488], [5.767, 4.183, 2.323], [8.464, 3.259, 3.172], [4.386, 2.992, 4.205], [4.386, 3.483, 0.228], [9.028, 6.35, 10.665], [10.264, 5.601, 6.751], [1.13, 3.78, 7.14], [4.209, 7.65, 4.713], [4.789, 0.782, 5.682], [3.603, 2.816, 6.746], [2.161, 0.693, 7.418], [0.499, 10.422, 5.777], [4.266, 10.769, 1.247], [3.568, 5.424, 3.411], [2.381, 8.861, 8.551], [6.683, 10.192, 5.973], [0.876, 5.263, 4.668], [8.031, 8.86, 2.498]], "Si": [[2.8, 3.159, 0.115], [5.764, 8.457, 9.099], [2.012, 0.094, 5.816], [8.616, 5.555, 6.945], [8.251, 7.706, 5.172], [5.344, 4.69, 0.771], [0.96, 3.894, 8.813], [6.718, 7.848, 2.838], [3.261, 7.627, 7.98], [7.526, 10.484, 2.27], [4.768, 4.433, 3.619], [8.299, 10.566, 5.931], [5.206, 9.486, 0.93], [10.638, 8.922, 5.807], [6.763, 4.084, 7.372], [7.563, 10.632, 10.065], [10.802, 6.475, 3.952], [7.618, 5.801, 9.861], [3.168, 2.023, 8.103], [9.715, 9.686, 8.349], [8.977, 2.725, 6.029], [3.813, 2.044, 5.345], [1.544, 8.542, 1.647], [0.339, 4.409, 5.902], [3.712, 7.131, 10.7], [8.594, 1.703, 3.488], [2.73, 0.338, 0.869]], "Zr": [[5.607, 6.77, 6.125], [5.17, 9.673, 4.608], [7.727, 5.036, 3.61], [8.904, 8.131, 0.697], [6.002, 0.65, 7.582], [0.726, 5.909, 0.38]]}}, "structure_relaxed_by_dft": {"cubic_cell_side_angstrom": 10.82, "positions_angstrom": {"Al": [[1.716, 10.383, 8.798], [9.756, 1.576, 8.96], [0.688, 6.778, 7.678], [7.249, 2.927, 9.696], [2.409, 7.853, 5.067], [3.9, 6.984, 2.698]], "N": [[6.656, 7.904, 4.501], [7.984, 4.913, 8.414], [8.433, 1.316, 5.112], [6.754, 4.52, 10.63], [7.718, 6.917, 6.598], [6.525, 2.567, 8.03], [0.707, 5.579, 9.116], [8.844, 0.616, 2.291], [0.556, 7.853, 4.736], [2.318, 6.957, 6.726], [8.172, 1.357, 9.992], [10.493, 8.405, 7.49], [2.439, 3.027, 9.242], [9.069, 6.421, 4.297], [9.028, 9.184, 5.183], [6.866, 10.06, 0.722], [6.438, 9.98, 8.949], [4.92, 8.064, 7.616], [4.468, 6.131, 0.993], [5.195, 8.493, 2.394], [4.681, 8.538, 10.448], [8.672, 10.688, 7.502], [7.934, 4.122, 6.0], [2.092, 7.503, 0.422]], "O": [[5.91, 5.179, 4.52], [1.77, 10.138, 1.748], [2.37, 1.391, 4.886], [4.33, 1.057, 8.582], [7.317, 6.521, 2.086], [1.849, 4.384, 0.641], [10.798, 10.796, 8.925], [10.272, 3.253, 5.184], [0.028, 6.124, 2.344], [6.338, 10.749, 3.338], [2.501, 1.93, 1.173], [8.892, 9.413, 9.86], [5.499, 5.036, 7.129], [10.675, 8.43, 1.256], [6.9, 7.274, 9.651], [2.385, 0.18, 10.189], [10.691, 2.958, 9.54], [2.37, 7.922, 2.951], [2.948, 9.67, 5.344], [3.516, 6.527, 9.191], [9.454, 2.386, 7.466], [5.766, 4.172, 2.314], [8.455, 3.238, 3.141], [4.411, 2.96, 4.188], [4.373, 3.47, 0.234], [9.03, 6.315, 10.645], [10.243, 5.587, 6.713], [1.146, 3.779, 7.114], [4.188, 7.618, 4.679], [4.777, 0.775, 5.673], [3.604, 2.826, 6.729], [2.154, 0.706, 7.401], [0.489, 10.411, 5.756], [4.251, 10.762, 1.256], [3.561, 5.394, 3.42], [2.379, 8.86, 8.505], [6.657, 10.151, 5.948], [0.887, 5.257, 4.634], [8.018, 8.841, 2.512]], "Si": [[2.782, 3.162, 0.124], [5.753, 8.434, 9.09], [2.0, 0.106, 5.804], [8.596, 5.524, 6.929], [8.223, 7.679, 5.161], [5.326, 4.687, 0.769], [0.963, 3.911, 8.788], [6.699, 7.827, 2.83], [3.261, 7.612, 7.956], [7.529, 10.47, 2.271], [4.77, 4.408, 3.609], [8.272, 10.532, 5.904], [5.196, 9.478, 0.936], [10.606, 8.91, 5.78], [6.74, 4.053, 7.363], [7.56, 10.609, 10.049], [10.769, 6.464, 3.931], [7.615, 5.777, 9.847], [3.166, 2.036, 8.089], [9.688, 9.67, 8.32], [8.975, 2.696, 6.02], [3.808, 2.041, 5.333], [1.515, 8.53, 1.647], [0.355, 4.401, 5.871], [3.686, 7.122, 10.69], [8.601, 1.682, 3.463], [2.708, 0.349, 0.894]], "Zr": [[5.58, 6.747, 6.116], [5.158, 9.659, 4.58], [7.721, 5.005, 3.607], [8.842, 8.107, 0.704], [5.988, 0.63, 7.577], [0.694, 5.911, 0.355]]}}, "run_times": ["melt and quench on the learned potential PET-MAD-S 1.6 (with VASP's single points, to correct its pressure), 6 runs (99 to 102 atoms): 3,293 to 5,139 s each on 4 vCPUs (AMD EPYC, Intel Xeon).", "r²SCAN+rVV10 relaxation in VASP, 6 runs (99 to 102 atoms): 301 to 398 s each on 16 vCPUs (AMD EPYC, Intel Xeon).", "r²SCAN response to a field in VASP, 4 runs (99 to 102 atoms): 748 to 1,374 s each on 16 vCPUs (AMD EPYC, Intel Xeon).", "r²SCAN+rVV10 force constants in VASP, 4 runs (99 to 102 atoms): 479 to 676 s each on 16 vCPUs (AMD EPYC).", "r²SCAN+rVV10 elastic constants in VASP, 6 runs (99 to 102 atoms): 554 to 720 s each on 16 vCPUs (AMD EPYC, Intel Xeon).", "HSE06 levels in VASP, 4 runs (99 to 102 atoms): 108 to 188 s each on 16 vCPUs (AMD EPYC, Intel Xeon).", "r²SCAN optical spectrum in VASP, 4 runs (99 to 102 atoms): 346 to 576 s each on 16 vCPUs (AMD EPYC, Intel Xeon)."]}